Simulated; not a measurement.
{"formula": "Ca2Ni5Ga4", "space_group": "Fmmm", "property": "relaxed structure and formation energy", "method": {"name": "r²SCAN", "program": "dft", "known_error": "On alloys and other crystals with few anions or none in our tests, it missed measured formation enthalpies by 0.05 eV per atom and volumes by 1.5% on average. Its competing phases and elements may have used any of our builds. Put on one zero, their energies agreed within 0.13 meV per atom in nine of ten, but about one magnetic run in fifty ended in another state."}, "notes": ["A learned potential took the relaxation's first steps, and DFT finished it. No distortion of lower symmetry was looked for, except any that an order of spins or orbitals brings, so the crystal may be unstable against one.", "The hull is built from a list of measured and predicted phases of these elements, in the same method. Most of those were relaxed by a learned potential and then loosely by DFT, which in a few left the potential's cell as it was.", "In our tests the cohesive energies of 22 transition metals missed by 0.4 eV per atom on average, and a compound carries its elements' errors in proportion.", "The states at the Fermi level are averaged over about 0.1 eV.", "A label such as Ni1 counts that element's sites, in the structure's order.", "The formation energy is relative to fcc Ca, ferromagnetic fcc Ni and α-Ga.", "Our list of phases has no other structure of this formula, so none was compared."], "values": {"formation_energy_eV_per_atom": -0.43, "energy_above_hull_meV_per_atom": 46, "cohesive_energy_eV_per_atom": 3.96, "band_gap_eV": 0.0, "states_at_fermi_level_per_eV_per_atom": 0.43, "unenhanced_sommerfeld_coefficient_mJ_per_K2_per_mol_of_atoms": 1.01, "density_g_per_cm3": 6.16, "volume_Å3_per_atom": 15.99, "magnetic_order": "none", "dimensions_of_bonding": 3, "is_polar": false, "nearest_neighbours_Å": {"Ni–Ga": 2.35, "Ca–Ga": 3.04}, "neighbours": {"Ca": "8 Ga (4 at 3.04, 2 at 3.11 and 2 at 3.78 Å), 10 Ni (4 at 3.16 and 6 at 3.26 Å) and 1 Ca at 3.78 Å", "Ni1": "4 Ga at 2.37 Å, 4 Ni at 2.65 Å and 4 Ca at 3.26 Å [icosahedron]", "Ni2": "4 Ga at 2.41 Å, 4 Ni at 2.65 Å and 4 Ca at 3.26 Å", "Ni3": "4 Ga at 2.35 Å, 2 Ni at 2.65 Å and 4 Ca at 3.16 Å", "Ga": "5 Ni (2 at 2.35, 1 at 2.37 and 2 at 2.41 Å), 3 Ga (1 at 2.98 and 2 at 3.11 Å) and 4 Ca (2 at 3.04, 1 at 3.11 and 1 at 3.78 Å) [1 more Ga at 3.69 Å]"}, "lowest_mixture_of_other_formulas": [{"formula": "CaNi3Ga2", "space_group": "P6/mmm", "share_of_atoms": 0.701, "formation_energy_eV_per_atom": -0.461, "structure_is_from": "OQMD"}, {"formula": "CaNi2Ga3", "space_group": "Cmcm", "share_of_atoms": 0.156, "formation_energy_eV_per_atom": -0.514, "structure_is_from": "the Materials Project"}, {"formula": "Ca3Ni4Ga4", "space_group": "I-43m", "share_of_atoms": 0.143, "formation_energy_eV_per_atom": -0.508, "structure_is_from": "the Materials Project"}], "energy_above_that_mixture_meV_per_atom": 46}, "structure": {"cell": {"a": 5.308, "b": 9.195, "c": 14.418}, "sites": [["Ca", "8i", 0, 0, 0.3688], ["Ni", "4a", 0, 0, 0], ["Ni", "8e", 0.25, 0.25, 0], ["Ni", "8f", 0.25, 0.25, 0.25], ["Ga", "16m", 0, 0.162, 0.128]], "relaxed_in": "r²SCAN", "before_relaxation": {"source": "a calculated one from the Alexandria database", "space_group": "Fmmm", "cell": {"a": 5.347, "b": 9.259, "c": 14.673}, "sites": [["Ca", "8i", 0, 0, 0.3695], ["Ni", "4a", 0, 0, 0], ["Ni", "8e", 0.25, 0.25, 0], ["Ni", "8f", 0.25, 0.25, 0.25], ["Ga", "16m", 0, 0.1608, 0.1285]]}}, "notes_on_the_results": {"notes": ["No lower state came from starting with parallel or opposed spins."]}, "run_times": {"relaxation_and_ground_state": ["The learned potential PET-OMat, first guess at the structure, which DFT may not use (11 atoms): 11 s on 4 vCPUs (AMD EPYC).", "r²SCAN single point, 6 runs (11 atoms): from 10 s (192 k-points, light settings) to 25 s (192 k-points, spin-polarised, light settings) on 4 vCPUs (AMD EPYC), summing to 1.9 min.", "r²SCAN single point, 5 runs: from 11 s (11 atoms, 600 k-points) to 25 s (22 atoms, 96 k-points, spin-polarised, light settings) on 16 vCPUs (AMD EPYC), summing to 85 s.", "r²SCAN relaxation, 2 runs (11 atoms): 11 s (245 k-points, 6 steps) and 19 s (600 k-points, 5 steps) on 16 vCPUs (AMD EPYC).", "r²SCAN single point with band energies (11 atoms, 240 k-points, bands at 229 k-points): 14 s on 16 vCPUs (AMD EPYC).", "Together these used 43 vCPU-minutes."]}}